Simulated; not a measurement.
{"formula": "LaTiGe", "space_group": "P4/nmm", "property": "vacancy", "of": {"defect": "La vacancy", "charge": 0}, "method": {"name": "r²SCAN supercell, relaxed in a fixed cell", "program": "dft", "known_error": "In 25 pure metals the vacancy's energy was 0.3 eV from the measured one on average and up to 1.1 eV off; no alloy or metallic compound was checked, and of magnetic compounds only two oxides, whose O vacancies were 0.3 and 0.9 eV too high."}, "notes": ["It is in an antiferromagnetic supercell of 48 atoms that repeats every 10.2 Å.", "In the compound the chemical potential of La is at most its element's, and wherever it is lower, the vacancy costs less by as much.", "The remaining notes are on the crystal's structure and ground state.", "r²SCAN can give a metal moments that are too large, or that the real one lacks, and can choose the wrong order."], "caution": "The crystal's structure or ground state is in some doubt; see the notes after the results.", "values": {"formation_energy_with_its_atom_put_in_its_element_eV": 2.9, "the_same_with_no_atom_moved_eV": 3.02, "element_as": "double hcp La (space group P6_3/mmc)", "change_of_net_moment_muB": 1.8}, "structure": {"origin_choice": 2, "cell": {"a": 4.154, "c": 8.293}, "sites": [["La", "2c", 0.25, 0.25, 0.3486], ["Ti", "2a", 0.75, 0.25, 0], ["Ge", "2c", 0.25, 0.25, 0.7882]], "relaxed_in": "r²SCAN", "starting_structure": "a calculated one from the Materials Project"}, "ground_state": {"method": "r²SCAN", "program": "dft", "energy_above_hull_meV_per_atom": 6, "magnetic_order": "antiferromagnetic"}, "notes_on_the_results": {"notes": ["A magnetic order or a slight distortion makes its La atoms unlike, and this is the cheapest that was calculated.", "Relaxing moves the nearest atoms: 5 Ge by 0.05 Å outwards on average; 4 Ti by 0.03 Å inwards.", "A learned potential (PET-OMat) gave DFT its first guesses, and found no other low minimum by pushing the atoms around this vacancy. Also relaxed: another La, 0.09 eV higher (its largest move is Ge's 0.13 Å).", "The remaining notes are on the crystal's structure and ground state.", "In its magnetic order, a distortion shifts atoms by up to 0.04 Å, which is averaged out in the structure that is given."]}, "run_times": {"this_property": ["The learned potential PET-OMat, relaxations of a supercell with a vacancy (47 atoms, 2 defect positions): 29 s on 16 vCPUs (AMD EPYC).", "r²SCAN relaxation in a fixed cell, 3 runs (16 k-points, spin-polarised): from 87 s (47 atoms, 4 steps) to 2.3 min (47 atoms, 5 steps) on 16 vCPUs (AMD EPYC), summing to 5.5 min.", "r²SCAN single point, 6 runs (spin-polarised): from 18 s (24 atoms, 32 k-points) to 9.9 min (47 atoms, 128 k-points) on 16 vCPUs (AMD EPYC), summing to 22 min.", "Together these used 7.4 vCPU-hours.", "Its runs, timed or not, include those on the perfect crystal, but not any shared ones behind its element's energy."]}}